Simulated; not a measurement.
{"series": "The ions of TiCl(OH)ₙ, in the gas", "what_changes": "the number of OH ligands, n", "about": "These values are gathered from the members' own records, and the series may have further members that aren't given here. A pair of members is compared in the methods that have both. The methods disagree on it if two put it in opposite orders, each by more than any stated margin, and it's otherwise too close to tell if one is within that margin. Signs are counted likewise. A percentage is null where the mean size is within the margin. Agreement between methods doesn't show that they're right.", "quantities": [{"quantity": "the vertical ionisation energy, in eV", "methods_and_checks": ["Single points in PySCF, in a triple-zeta basis with diffuse functions (quadruple zeta for CCSD(T)), on ωB97X-D3(BJ) structures, with a shared spin–orbit shift and, unless the value is vertical, zero-point energy. A member may never have been made. The check that follows covers only the members that are marked as within it. On 24 measured vertical ionisation energies of transition metals' compounds (d⁰ and d¹⁰ halides and oxides, metallocenes and two carbonyls), ωB97M-V is off by a mean of 0.22 eV (2.3%), which passes the limit of 5% that was set beforehand, as do its trends."], "members": [{"member": "TiCl", "note": "It's within the check.", "ωB97M-V": 6.96, "PBE0-D3(BJ)": 7.12, "r²SCAN-D4": 7.24, "B2GP-PLYP-D3(BJ)": 7.0, "CCSD(T)": 7.05}, {"member": "TiCl(OH)", "ωB97M-V": 7.67, "PBE0-D3(BJ)": 7.69, "r²SCAN-D4": 7.64, "B2GP-PLYP-D3(BJ)": 7.68, "CCSD(T)": 7.71}, {"member": "TiCl(OH)2", "note": "CCSD(T) is unsure, since its triples move it by 0.66 eV for this value.", "ωB97M-V": 8.41, "PBE0-D3(BJ)": 8.27, "r²SCAN-D4": 7.94, "B2GP-PLYP-D3(BJ)": 8.1, "CCSD(T)": 8.2}, {"member": "TiCl(OH)3", "ωB97M-V": 11.09, "PBE0-D3(BJ)": 10.84, "r²SCAN-D4": 10.59, "B2GP-PLYP-D3(BJ)": 10.99, "CCSD(T)": 11.07}], "agreement": {"margin": 0.05, "all methods": {"on_each_member's_sign": {"agree": 4, "disagree": 0}, "on_each_pair's_order": {"agree": 6, "disagree": 0}}, "PBE0-D3(BJ) against ωB97M-V": {"on_each_member's_sign": {"agree": 4, "disagree": 0}, "on_each_pair's_order": {"agree": 6, "disagree": 0}, "mean_difference": -0.0525, "mean_absolute_difference_as_percent_of_the_mean_size": 1.7, "mean_absolute_difference_in_changes_between_members_as_percent_of_their_mean_size": 10.6}, "r²SCAN-D4 against ωB97M-V": {"on_each_member's_sign": {"agree": 4, "disagree": 0}, "on_each_pair's_order": {"agree": 6, "disagree": 0}, "mean_difference": -0.18, "mean_absolute_difference_as_percent_of_the_mean_size": 3.8, "mean_absolute_difference_in_changes_between_members_as_percent_of_their_mean_size": 21.2}, "B2GP-PLYP-D3(BJ) against ωB97M-V": {"on_each_member's_sign": {"agree": 4, "disagree": 0}, "on_each_pair's_order": {"agree": 6, "disagree": 0}, "mean_difference": -0.09, "mean_absolute_difference_as_percent_of_the_mean_size": 1.3, "mean_absolute_difference_in_changes_between_members_as_percent_of_their_mean_size": 8.8}, "CCSD(T) against ωB97M-V": {"on_each_member's_sign": {"agree": 4, "disagree": 0}, "on_each_pair's_order": {"agree": 6, "disagree": 0}, "mean_difference": -0.025, "mean_absolute_difference_as_percent_of_the_mean_size": 1.1, "mean_absolute_difference_in_changes_between_members_as_percent_of_their_mean_size": 7.3}}}, {"quantity": "the adiabatic ionisation energy, in eV", "methods_and_checks": ["Single points in PySCF, in a triple-zeta basis with diffuse functions (quadruple zeta for CCSD(T)), on ωB97X-D3(BJ) structures, with a shared spin–orbit shift and, unless the value is vertical, zero-point energy. A member may never have been made. Each ion has the lowest form that any start reached. Other isomers weren't searched for, and may lie lower. The check that follows covers only the members that are marked as within it. On 23 measured adiabatic ionisation energies of transition metals' compounds (small oxides, carbonyls, Cp compounds and three monofluorides), ωB97M-V is off by a mean of 0.22 eV (2.9%), which passes the limit of 5% that was set beforehand, as do its trends."], "members": [{"member": "TiCl", "ωB97M-V": 6.91, "PBE0-D3(BJ)": 7.06, "r²SCAN-D4": 7.18, "B2GP-PLYP-D3(BJ)": 6.96, "CCSD(T)": 7.0}, {"member": "TiCl(OH)", "ωB97M-V": 7.42, "PBE0-D3(BJ)": 7.41, "r²SCAN-D4": 7.35, "B2GP-PLYP-D3(BJ)": 7.44, "CCSD(T)": 7.47}, {"member": "TiCl(OH)2", "ωB97M-V": 8.09, "PBE0-D3(BJ)": 7.94, "r²SCAN-D4": 7.69, "B2GP-PLYP-D3(BJ)": 7.85, "CCSD(T)": 7.93}, {"member": "TiCl(OH)3", "ωB97M-V": 10.5, "PBE0-D3(BJ)": 10.34, "r²SCAN-D4": 10.28, "B2GP-PLYP-D3(BJ)": 10.49, "CCSD(T)": 10.59}], "agreement": {"margin": 0.05, "all methods": {"on_each_member's_sign": {"agree": 4, "disagree": 0}, "on_each_pair's_order": {"agree": 6, "disagree": 0}}, "PBE0-D3(BJ) against ωB97M-V": {"on_each_member's_sign": {"agree": 4, "disagree": 0}, "on_each_pair's_order": {"agree": 6, "disagree": 0}, "mean_difference": -0.0425, "mean_absolute_difference_as_percent_of_the_mean_size": 1.4, "mean_absolute_difference_in_changes_between_members_as_percent_of_their_mean_size": 9.4}, "r²SCAN-D4 against ωB97M-V": {"on_each_member's_sign": {"agree": 4, "disagree": 0}, "on_each_pair's_order": {"agree": 6, "disagree": 0}, "mean_difference": -0.105, "mean_absolute_difference_as_percent_of_the_mean_size": 2.9, "mean_absolute_difference_in_changes_between_members_as_percent_of_their_mean_size": 18.9}, "B2GP-PLYP-D3(BJ) against ωB97M-V": {"on_each_member's_sign": {"agree": 4, "disagree": 0}, "on_each_pair's_order": {"agree": 6, "disagree": 0}, "mean_difference": -0.045, "mean_absolute_difference_as_percent_of_the_mean_size": 1.0, "mean_absolute_difference_in_changes_between_members_as_percent_of_their_mean_size": 7.9}, "CCSD(T) against ωB97M-V": {"on_each_member's_sign": {"agree": 4, "disagree": 0}, "on_each_pair's_order": {"agree": 6, "disagree": 0}, "mean_difference": 0.0175, "mean_absolute_difference_as_percent_of_the_mean_size": 1.2, "mean_absolute_difference_in_changes_between_members_as_percent_of_their_mean_size": 6.9}}}, {"quantity": "the adiabatic electron affinity, in eV", "methods_and_checks": ["Single points in PySCF, in a triple-zeta basis with diffuse functions (quadruple zeta for CCSD(T)), on ωB97X-D3(BJ) structures, with a shared spin–orbit shift and, unless the value is vertical, zero-point energy. A member may never have been made. Each ion has the lowest form that any start reached. Other isomers weren't searched for, and may lie lower. The check that follows covers only the members that are marked as within it. On 36 measured adiabatic electron affinities of transition metals' compounds (mostly oxides and carbonyls, with only two halides), ωB97M-V is off by a mean of 0.20 eV (9.8%), which passes the limit of 12% that was set beforehand, as do its trends."], "members": [{"member": "TiCl", "ωB97M-V": 1.16, "PBE0-D3(BJ)": 0.98, "r²SCAN-D4": 0.88, "B2GP-PLYP-D3(BJ)": 1.13, "CCSD(T)": 1.29}, {"member": "TiCl(OH)", "note": "In the reference determinant of B2GP-PLYP-D3(BJ), TiCl(OH)⁻ is a mixture of spins (⟨S²⟩ is 1.08, against 0.75 for a pure doublet), which makes B2GP-PLYP-D3(BJ) less sure.", "ωB97M-V": 0.92, "PBE0-D3(BJ)": 0.67, "r²SCAN-D4": 0.69, "B2GP-PLYP-D3(BJ)": 0.7, "CCSD(T)": 0.9}, {"member": "TiCl(OH)2", "note": "The singlet of TiCl(OH)2⁻ lies too close to its triplet to be sure of its spin.", "ωB97M-V": 0.67, "PBE0-D3(BJ)": 0.66, "r²SCAN-D4": 0.55, "B2GP-PLYP-D3(BJ)": 0.58, "CCSD(T)": 0.55}, {"member": "TiCl(OH)3", "ωB97M-V": 1.28, "PBE0-D3(BJ)": 1.08, "r²SCAN-D4": 0.74, "B2GP-PLYP-D3(BJ)": 1.03, "CCSD(T)": 1.07}], "agreement": {"margin": 0.05, "all methods": {"on_each_member's_sign": {"agree": 4, "disagree": 0}, "on_each_pair's_order": {"agree": 3, "disagree": 1, "too_close_to_tell": 2}}, "PBE0-D3(BJ) against ωB97M-V": {"on_each_member's_sign": {"agree": 4, "disagree": 0}, "on_each_pair's_order": {"agree": 5, "disagree": 0, "too_close_to_tell": 1}, "mean_difference": -0.16, "mean_absolute_difference_as_percent_of_the_mean_size": 15.9, "mean_absolute_difference_in_changes_between_members_as_percent_of_their_mean_size": 35.7}, "r²SCAN-D4 against ωB97M-V": {"on_each_member's_sign": {"agree": 4, "disagree": 0}, "on_each_pair's_order": {"agree": 4, "disagree": 1, "too_close_to_tell": 1}, "mean_difference": -0.292, "mean_absolute_difference_as_percent_of_the_mean_size": 29.0, "mean_absolute_difference_in_changes_between_members_as_percent_of_their_mean_size": 63.3}, "B2GP-PLYP-D3(BJ) against ωB97M-V": {"on_each_member's_sign": {"agree": 4, "disagree": 0}, "on_each_pair's_order": {"agree": 5, "disagree": 1}, "mean_difference": -0.148, "mean_absolute_difference_as_percent_of_the_mean_size": 14.6, "mean_absolute_difference_in_changes_between_members_as_percent_of_their_mean_size": 38.2}, "CCSD(T) against ωB97M-V": {"on_each_member's_sign": {"agree": 4, "disagree": 0}, "on_each_pair's_order": {"agree": 5, "disagree": 1}, "mean_difference": -0.055, "mean_absolute_difference_as_percent_of_the_mean_size": 11.9, "mean_absolute_difference_in_changes_between_members_as_percent_of_their_mean_size": 54.1}}}, {"quantity": "the peak of the total cross section for ionisation by electrons, in Å²", "methods_and_checks": ["The binary-encounter-Bethe (BEB) model, on PySCF's Hartree–Fock orbitals with its threshold moved to DFT's ionisation energy, or on G₀W₀'s levels from ωB97X-D3(BJ). Both have core potentials beyond Ne. On 1 measured peak cross section of a transition metal's compound, BEB on Hartree–Fock's levels is off by 0.30 Å² (2.0%), but that is too few to judge."], "members": [{"member": "TiCl", "BEB on Hartree–Fock's levels": 7.6, "BEB on G₀W₀'s levels": 8.77}, {"member": "TiCl(OH)", "BEB on Hartree–Fock's levels": 8.63, "BEB on G₀W₀'s levels": 9.81}, {"member": "TiCl(OH)2", "BEB on Hartree–Fock's levels": 9.91, "BEB on G₀W₀'s levels": 11.4}, {"member": "TiCl(OH)3", "BEB on Hartree–Fock's levels": 11.3, "BEB on G₀W₀'s levels": 13.1}], "agreement": {"BEB on G₀W₀'s levels against BEB on Hartree–Fock's levels": {"on_each_member's_sign": {"agree": 4, "disagree": 0}, "on_each_pair's_order": {"agree": 6, "disagree": 0}, "mean_difference": 1.41, "mean_absolute_difference_as_percent_of_the_mean_size": 15.1, "mean_absolute_difference_in_changes_between_members_as_percent_of_their_mean_size": 17.8}}}, {"quantity": "the mean static electronic polarisability, in Å³", "methods_and_checks": ["ωB97M-V without its VV10 term, in PySCF, with all electrons in x2c-TZVPPall and diffuse functions. The polarisability is the electronic part alone, from the dipole in small static fields. The check that follows covers only the members that are marked as within it. On 16 measured polarisabilities (of hydrides, halides, three metallocenes and OsO4), ωB97M-V is off by a mean of 0.31 Å³ (3.6%), which passes the limit of 6% that was set beforehand, as do its trends."], "members": [{"member": "TiCl", "ωB97M-V": 15.5}, {"member": "TiCl(OH)", "ωB97M-V": 8.94}, {"member": "TiCl(OH)2", "ωB97M-V": 8.57}, {"member": "TiCl(OH)3", "ωB97M-V": 9.49}]}]}